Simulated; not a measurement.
{"formula": "Cs3RbCd2Ge2", "space_group": "Pm", "property": "effective masses", "method": {"name": "r²SCAN without spin–orbit coupling or phonons, as the bare bands' conductivity masses, averaged over each edge's carriers at 300 K", "program": "The DFT code and BoltzTraP2 26.3.1", "known_error": "In our tests against HSE06 with spin–orbit coupling, r²SCAN's mean masses were 8% off for the electrons of 12 semiconductors and 13% off for the holes of nine, which were mostly too light."}, "notes": ["A carrier's mass is the harmonic mean over directions.", "The distance to the next band is the least at one k-point, among the states within 0.1 eV of the edge."], "caution": "The crystal's structure or ground state is in some doubt; see the notes after the results.", "structure": {"cell": {"a": 7.035, "b": 6.692, "c": 7.259, "beta": 107.99}, "sites": [["Cs", "1a", 0, 0, 0], ["Cs", "1a", 0.3443, 0, 0.6709], ["Cs", "1b", 0.0725, 0.5, 0.3747], ["Rb", "1b", 0.7323, 0.5, 0.7047], ["Cd", "2c", 0.5375, 0.2493, 0.1922], ["Ge", "1a", 0.7715, 0, 0.4325], ["Ge", "1b", 0.3167, 0.5, 0.9421]], "relaxed_in": "r²SCAN", "starting_structure": "a calculated one from the Open Quantum Materials Database"}, "values": {"electron_mass_mₑ": 0.56, "electron_masses_by_direction_mₑ": {"at 8° from [10−1]": 0.48, "along b": 0.51, "at 6° from [101]": 0.75}, "electron_density_of_states_mass_mₑ": 0.55, "effective_density_of_conduction_states_at_300_K_per_cm3": 1e+19, "conduction_bottom_at": "Γ", "distance_to_the_next_conduction_band_eV": 0.34, "hole_mass_mₑ": 1.5, "hole_masses_by_direction_mₑ": {"at 14° from [10−1]": 0.86, "along b": 2.1, "at 12° from [101]": 2.8}, "hole_density_of_states_mass_mₑ": 1.6, "effective_density_of_valence_states_at_300_K_per_cm3": 5.2e+19, "valence_top_at": "Γ", "distance_to_the_next_valence_band_eV": 0.55}, "ground_state": {"method": "r²SCAN", "program": "dft", "energy_above_hull_meV_per_atom": 3, "magnetic_order": "none"}, "notes_on_the_results": {"notes": ["The remaining notes are on the crystal's structure and ground state.", "In r²SCAN, a gap as narrow as this crystal's is often half the real one, or less."]}, "run_times": {"this_property": ["r²SCAN single point with band energies, 2 runs (8 atoms, 72 k-points): 36 s (bands at 36 k-points) and 38 s (bands at 52 k-points) on 4 vCPUs (Intel Xeon).", "r²SCAN single point with band energies, 4 runs (8 atoms, 72 k-points): from 23 s (bands at 258 k-points) to 42 s (bands at 320 k-points) on 16 vCPUs (Intel Xeon), summing to 2.4 min.", "BoltzTraP2, band interpolation and Boltzmann transport (8 atoms, 5 bands, 599 irreducible k-points): 20 s on 4 vCPUs (AMD EPYC).", "Together these used 44 vCPU-minutes."]}}